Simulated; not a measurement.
{"series": "Capture at the levels of Ga_Si–v_C in 4H-SiC", "what_changes": "the charge", "about": "These values are gathered from the members' own records, and the series may have further members that aren't given here. A pair of members is compared in the methods that have both. The methods disagree on it if two put it in opposite orders, each by more than any stated margin, and it's otherwise too close to tell if one is within that margin. Signs are counted likewise. A percentage is null where the mean size is within the margin. Agreement between methods doesn't show that they're right.", "quantities": [{"quantity": "the level above the valence band, in eV", "methods_and_checks": ["DFT, in supercells of 120 to 224 sites, with the screened hybrid HSE06, r²SCAN with 1/ε∞ of exact exchange (DD-r²SCAN), the middle-range hybrid HISS and plain r²SCAN. Each has its own band edges and its own curves, along the line between the two charges' minima. A small v is a vacancy. HSE06's levels passed their lab check, missing 55 measured ones, mostly in Si, Ge and GaN, by 0.13 eV on average (10% of the gap), while HISS's and r²SCAN's failed it. HSE06's differences within a host missed by 0.14 eV, nearly their own mean size, its only three in oxides were about 0.4 eV too shallow, and no gate oxide or silicon nitride was checked."], "members": [{"member": "(+1/0)", "note": "It lies on the hexagonal site of Si and the quasi-cubic site of C.", "HSE06": 2.09, "DD-r²SCAN": 2.18, "HISS": 2.43, "r²SCAN": 1.65}, {"member": "(0/-1)", "note": "It lies on the hexagonal site of Si and the quasi-cubic site of C. Its own record has further notes.", "HSE06": 2.45, "DD-r²SCAN": 2.67, "HISS": 2.85, "r²SCAN": 2.1}], "agreement": {"margin": 0.03, "all methods": {"on_each_member's_sign": {"agree": 2, "disagree": 0}, "on_each_pair's_order": {"disagree": 0}}, "DD-r²SCAN against HSE06": {"on_each_member's_sign": {"agree": 2, "disagree": 0}, "on_each_pair's_order": {"disagree": 0}, "mean_difference": 0.155, "mean_absolute_difference_as_percent_of_the_mean_size": 6.8, "mean_absolute_difference_in_changes_between_members_as_percent_of_their_mean_size": 36.1}, "HISS against HSE06": {"on_each_member's_sign": {"agree": 2, "disagree": 0}, "on_each_pair's_order": {"disagree": 0}, "mean_difference": 0.37, "mean_absolute_difference_as_percent_of_the_mean_size": 16.3, "mean_absolute_difference_in_changes_between_members_as_percent_of_their_mean_size": 16.7}, "r²SCAN against HSE06": {"on_each_member's_sign": {"agree": 2, "disagree": 0}, "on_each_pair's_order": {"disagree": 0}, "mean_difference": -0.395, "mean_absolute_difference_as_percent_of_the_mean_size": 17.4, "mean_absolute_difference_in_changes_between_members_as_percent_of_their_mean_size": 25.0}}}, {"quantity": "the mean of the two charges' relaxation energies, in eV", "methods_and_checks": ["DFT, in supercells of 120 to 224 sites, with the screened hybrid HSE06, r²SCAN with 1/ε∞ of exact exchange (DD-r²SCAN), the middle-range hybrid HISS and plain r²SCAN. Each has its own band edges and its own curves, along the line between the two charges' minima. A small v is a vacancy. These missed their lab check: 20 in HSE06, mostly in GaN, were too large by 0.17 eV on average (53% of their mean), as an offset and not a factor, though changes within a host were good to 28%."], "members": [{"member": "(+1/0)", "note": "It lies on the hexagonal site of Si and the quasi-cubic site of C.", "HSE06": 0.49, "DD-r²SCAN": 0.5, "HISS": 0.53, "r²SCAN": 0.45}, {"member": "(0/-1)", "note": "It lies on the hexagonal site of Si and the quasi-cubic site of C. Its own record has further notes.", "HSE06": 0.61, "DD-r²SCAN": 0.64, "HISS": 0.69, "r²SCAN": 0.58}], "agreement": {"margin": 0.03, "all methods": {"on_each_member's_sign": {"agree": 2, "disagree": 0}, "on_each_pair's_order": {"disagree": 0}}, "DD-r²SCAN against HSE06": {"on_each_member's_sign": {"agree": 2, "disagree": 0}, "on_each_pair's_order": {"disagree": 0}, "mean_difference": 0.02, "mean_absolute_difference_as_percent_of_the_mean_size": 3.6, "mean_absolute_difference_in_changes_between_members_as_percent_of_their_mean_size": 16.7}, "HISS against HSE06": {"on_each_member's_sign": {"agree": 2, "disagree": 0}, "on_each_pair's_order": {"disagree": 0}, "mean_difference": 0.06, "mean_absolute_difference_as_percent_of_the_mean_size": 10.9, "mean_absolute_difference_in_changes_between_members_as_percent_of_their_mean_size": 33.3}, "r²SCAN against HSE06": {"on_each_member's_sign": {"agree": 2, "disagree": 0}, "on_each_pair's_order": {"disagree": 0}, "mean_difference": -0.035, "mean_absolute_difference_as_percent_of_the_mean_size": 6.4, "mean_absolute_difference_in_changes_between_members_as_percent_of_their_mean_size": 8.3}}}, {"quantity": "the classical barrier to capturing an electron, in eV, where the level is in the gap and the curves give one under 2.5", "methods_and_checks": ["DFT, in supercells of 120 to 224 sites, with the screened hybrid HSE06, r²SCAN with 1/ε∞ of exact exchange (DD-r²SCAN), the middle-range hybrid HISS and plain r²SCAN. Each has its own band edges and its own curves, along the line between the two charges' minima. A small v is a vacancy. These missed their lab check: half of 16 in HSE06 were 0.12 to 2.3 eV where the measured activation energy is under 0.09, so a high one doesn't show that the real capture is slow."], "members": [{"member": "(+1/0)", "note": "It lies on the hexagonal site of Si and the quasi-cubic site of C. HSE06's, DD-r²SCAN's, HISS's and r²SCAN's rest on an extended curve."}, {"member": "(0/-1)", "note": "It lies on the hexagonal site of Si and the quasi-cubic site of C. Its own record has further notes.", "HSE06": 0.01, "DD-r²SCAN": 0.03, "HISS": 0.02, "r²SCAN": 0.0}]}, {"quantity": "the classical barrier to capturing a hole, in eV, where the level is in the gap and the curves give one under 2.5", "methods_and_checks": ["DFT, in supercells of 120 to 224 sites, with the screened hybrid HSE06, r²SCAN with 1/ε∞ of exact exchange (DD-r²SCAN), the middle-range hybrid HISS and plain r²SCAN. Each has its own band edges and its own curves, along the line between the two charges' minima. A small v is a vacancy. These missed their lab check: half of 16 in HSE06 were 0.12 to 2.3 eV where the measured activation energy is under 0.09, so a high one doesn't show that the real capture is slow."], "members": [{"member": "(+1/0)", "note": "It lies on the hexagonal site of Si and the quasi-cubic site of C."}, {"member": "(0/-1)", "note": "It lies on the hexagonal site of Si and the quasi-cubic site of C. Its own record has further notes. r²SCAN's rests on an extended curve."}]}]}